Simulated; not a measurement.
{"material": "amorphous Hf₉₁Lu₉ oxide", "family": "amorphous high-κ oxides", "design": {"base": "Hf", "second": "Lu", "second_percent": 9, "third": null, "third_percent": 0, "fourth": null, "fourth_percent": 0, "nitrogen": 0}, "nominal_atomic_percent": {"Hf": 30.8, "Lu": 3.05, "O": 66.16}, "method": "One cell of this glass, which learned potentials quenched from the melt and DFT then relaxed. One cell's values scatter about the glass's. Springs kept the hot anions from pairing. So fast a quench leaves more disorder than a real glass has, and the composition may really crystallise or unmix. VASP then calculated the cells in r²SCAN+rVV10 at one k-point, without spin. A cell counts as relaxed if no force is over 0.15 eV/Å. A learned potential proposes how the ions follow a strain or a field, and directions in which it slides are pinned. That can leave one cell's modulus a fifth too high. The moduli are Voigt's averages, an upper bound. Neighbours are counted within 1.32 times the cation's usual distance to its three nearest anions, and their means are over the cations. The mean bond length averages each kind of bond's median. The formation energy is from the elements' crystals and molecules, whose runs had their own cutoff and k-meshes, with no correction. The electrons' responses are plain r²SCAN's. The spectrum is of independent electrons on a finer mesh, with the empty bands raised by HSE06's shift. Tauc's line is fitted where α is 30,000 to 200,000 per cm, and no gap is given where it ends well below the cells' lowest transitions. The index is at 633 nm, from ε∞ in a finite field, with that spectrum's dispersion.", "check_against_measurements": {"summary": "Against measurements on dense films and bulk glasses of oxides and oxynitrides, this method's mean error, and its root-mean-square error in a change, were: density 1% low and 5% (45 cases); Young's modulus 18% low and 21% (29 cases); index 1% high and 3% (34 cases); dielectric constant κ 3% low and 37% (76 cases); Tauc gap 13% low and 23% (31 cases, and 1 with no value). Over amorphous materials of all sorts, they were 1% high and 2% for 50 bond lengths, and 1% high and 13% for 53 coordination numbers. No formation energy or thermal conductivity was compared.", "properties": {"density": {"bar": "met", "least_change_taken_as_resolved": "12%"}, "Young's modulus": {"bar": "missed, with an error in a change of 21% (23% among films), against a bar of 11% and 64% for predicting no change", "least_change_taken_as_resolved": "26%"}, "refractive index": {"bar": "missed, with an error in a change of 4.1% among films, against a bar of 3.5% and 19% for predicting no change", "least_change_taken_as_resolved": "7%"}, "dielectric constant κ": {"bar": "missed, with an error in a change of 37% (45% among films), against a bar of 15% and 90% for predicting no change", "least_change_taken_as_resolved": "57%"}, "Tauc gap": {"bar": "missed, with an error in a change of 23%, against a bar of 9% and 39% for predicting no change", "least_change_taken_as_resolved": "26%"}, "mean bond length": {"bar": "missed, with an error in a change of 2.7% among films, against a bar of 2% and 22% for predicting no change", "least_change_taken_as_resolved": "4%"}, "mean coordination number": {"bar": "missed, with an error in a change of 13% (15% among films), against a bar of 10% and 69% for predicting no change", "least_change_taken_as_resolved": "17%"}}}, "atoms_in_the_cell": {"Hf": 31, "Lu": 4, "O": 68}, "density_g_per_cm3": 9.426, "youngs_modulus_gpa": 164.082, "mean_coordination": 6.429, "mean_bond_length_angstrom": 2.124, "formation_energy_ev_per_atom": -3.754, "static_dielectric_constant": 17.409, "refractive_index": 2.071, "tauc_gap_ev": 5.47, "bulk_modulus_gpa": 148.767, "shear_modulus_gpa": 62.333, "electronic_dielectric_constant": 4.169, "hse06_gap_between_levels_at_gamma_ev": 5.366, "failures": [], "structure_from_the_learned_potential": {"cubic_cell_side_angstrom": 10.906, "positions_angstrom": {"Hf": [[9.498, 3.951, 8.488], [5.165, 8.446, 8.372], [1.695, 1.51, 9.605], [10.473, 6.974, 7.572], [4.477, 0.105, 4.301], [9.068, 7.637, 10.32], [3.866, 2.405, 7.239], [7.037, 0.931, 1.813], [6.658, 8.267, 2.703], [9.425, 1.378, 10.44], [6.602, 0.336, 9.025], [7.891, 5.85, 4.74], [3.715, 1.344, 1.426], [4.058, 9.397, 0.391], [2.251, 5.185, 7.74], [9.092, 4.488, 1.541], [9.826, 10.128, 8.051], [2.98, 5.674, 2.798], [0.203, 6.372, 4.352], [2.299, 3.031, 4.454], [0.094, 1.471, 2.479], [1.994, 8.887, 3.127], [9.987, 1.353, 5.652], [7.017, 9.592, 5.753], [3.397, 4.29, 10.753], [0.534, 9.76, 0.151], [9.638, 9.461, 3.045], [1.913, 10.139, 7.095], [5.96, 5.375, 7.828], [1.05, 6.602, 0.416], [5.773, 6.619, 0.135]], "Lu": [[6.971, 2.656, 6.345], [5.895, 4.121, 2.715], [6.701, 3.454, 10.463], [3.517, 7.637, 5.885]], "O": [[0.638, 10.268, 2.312], [0.251, 4.975, 7.865], [3.901, 4.081, 3.64], [7.537, 2.929, 1.983], [2.19, 5.745, 9.747], [7.203, 3.966, 4.596], [0.174, 8.446, 4.159], [1.993, 4.948, 1.189], [8.824, 10.566, 6.218], [3.492, 1.543, 5.408], [5.04, 8.065, 1.581], [0.331, 8.859, 7.111], [5.048, 10.069, 9.563], [3.455, 10.266, 2.595], [2.446, 3.677, 6.386], [0.387, 0.951, 0.312], [9.143, 2.912, 6.614], [5.682, 9.409, 4.065], [8.919, 3.43, 10.462], [6.184, 0.541, 5.566], [5.659, 1.743, 8.121], [8.16, 8.326, 4.299], [1.503, 6.582, 6.311], [1.205, 6.918, 2.518], [0.239, 7.845, 9.867], [5.464, 8.353, 6.337], [2.107, 8.495, 0.865], [7.255, 1.298, 10.704], [9.494, 5.582, 3.324], [2.24, 1.789, 2.786], [10.027, 5.984, 0.518], [2.509, 2.532, 0.23], [7.447, 7.744, 0.689], [2.692, 9.704, 5.133], [9.152, 0.934, 1.494], [9.475, 10.043, 10.155], [5.344, 0.037, 0.99], [3.317, 7.392, 3.791], [9.751, 0.422, 3.851], [6.543, 6.303, 3.311], [1.506, 4.884, 4.068], [0.862, 10.479, 9.079], [10.844, 2.429, 9.129], [0.375, 2.334, 4.445], [7.115, 5.107, 0.826], [2.873, 0.816, 8.046], [2.739, 0.046, 0.046], [4.074, 6.199, 7.454], [2.955, 3.389, 8.822], [9.049, 8.294, 8.285], [4.462, 5.485, 1.363], [6.476, 7.013, 9.083], [0.353, 0.585, 6.829], [5.177, 4.878, 9.791], [7.378, 3.907, 8.316], [9.203, 5.956, 8.971], [4.932, 2.923, 0.798], [7.041, 6.17, 6.442], [9.693, 6.361, 5.833], [5.29, 1.481, 3.064], [5.226, 3.813, 6.683], [10.046, 8.561, 1.236], [10.538, 3.269, 1.864], [7.713, 9.995, 2.394], [3.231, 8.816, 7.717], [6.862, 9.682, 7.835], [4.265, 7.732, 10.128], [8.58, 0.912, 8.564]]}}, "structure_relaxed_by_dft": {"cubic_cell_side_angstrom": 10.885, "positions_angstrom": {"Hf": [[9.496, 3.943, 8.476], [5.161, 8.421, 8.351], [1.694, 1.514, 9.596], [10.46, 6.972, 7.563], [4.455, 0.106, 4.292], [9.045, 7.614, 10.293], [3.857, 2.402, 7.246], [7.031, 0.911, 1.83], [6.642, 8.229, 2.7], [9.412, 1.37, 10.43], [6.59, 0.321, 9.028], [7.882, 5.836, 4.743], [3.707, 1.334, 1.424], [4.047, 9.365, 0.392], [2.256, 5.19, 7.734], [9.061, 4.47, 1.521], [9.792, 10.119, 8.014], [2.959, 5.655, 2.792], [0.185, 6.353, 4.337], [2.303, 3.022, 4.462], [0.112, 1.467, 2.476], [1.981, 8.875, 3.116], [9.973, 1.374, 5.631], [7.004, 9.573, 5.733], [3.38, 4.278, 10.744], [0.55, 9.741, 0.127], [9.62, 9.459, 3.014], [1.903, 10.129, 7.08], [5.96, 5.368, 7.805], [1.044, 6.596, 0.406], [5.758, 6.594, 0.135]], "Lu": [[6.978, 2.627, 6.357], [5.884, 4.105, 2.713], [6.668, 3.408, 10.405], [3.494, 7.635, 5.857]], "O": [[0.637, 10.247, 2.293], [0.265, 4.974, 7.872], [3.885, 4.053, 3.622], [7.552, 2.903, 1.994], [2.192, 5.739, 9.738], [7.191, 3.954, 4.613], [0.16, 8.421, 4.136], [1.971, 4.932, 1.193], [8.794, 10.578, 6.199], [3.478, 1.534, 5.419], [5.028, 8.031, 1.577], [0.32, 8.853, 7.084], [5.054, 10.028, 9.565], [3.452, 10.244, 2.575], [2.462, 3.688, 6.382], [0.395, 0.948, 0.31], [9.156, 2.945, 6.598], [5.683, 9.413, 4.044], [8.893, 3.422, 10.442], [6.156, 0.555, 5.572], [5.634, 1.771, 8.195], [8.146, 8.294, 4.291], [1.501, 6.58, 6.303], [1.201, 6.901, 2.511], [0.239, 7.826, 9.825], [5.437, 8.373, 6.307], [2.104, 8.47, 0.856], [7.255, 1.264, 10.708], [9.464, 5.559, 3.308], [2.252, 1.766, 2.798], [10.004, 5.976, 0.512], [2.491, 2.526, 0.252], [7.438, 7.715, 0.707], [2.667, 9.692, 5.103], [9.153, 0.886, 1.506], [9.457, 10.04, 10.114], [5.341, 0.028, 0.994], [3.319, 7.384, 3.759], [9.75, 0.422, 3.85], [6.527, 6.27, 3.307], [1.5, 4.873, 4.07], [0.846, 10.467, 9.046], [10.821, 2.42, 9.114], [0.38, 2.344, 4.428], [7.086, 5.075, 0.817], [2.865, 0.813, 8.035], [2.734, 0.039, 0.032], [4.082, 6.213, 7.448], [2.931, 3.379, 8.819], [9.025, 8.283, 8.26], [4.441, 5.469, 1.358], [6.487, 7.002, 9.081], [0.355, 0.599, 6.805], [5.152, 4.872, 9.754], [7.378, 3.915, 8.287], [9.185, 5.948, 8.95], [4.915, 2.92, 0.796], [7.007, 6.225, 6.422], [9.673, 6.332, 5.826], [5.272, 1.482, 3.053], [5.222, 3.804, 6.674], [10.041, 8.542, 1.207], [10.514, 3.247, 1.824], [7.696, 9.956, 2.392], [3.224, 8.819, 7.702], [6.852, 9.671, 7.809], [4.251, 7.704, 10.102], [8.548, 0.942, 8.541]]}}, "run_times": ["melt and quench on the learned potential PET-MAD-S 1.6 (with VASP's single points, to correct its pressure), 6 runs (98 to 103 atoms): 5,828 to 15,591 s each on 4 vCPUs (AMD EPYC).", "r²SCAN+rVV10 relaxation in VASP, 6 runs (98 to 103 atoms): 884 to 3,746 s each on 16 vCPUs (AMD EPYC, Intel Xeon).", "r²SCAN response to a field in VASP, 4 runs (98 to 103 atoms): 1,812 to 2,919 s each on 16 vCPUs (AMD EPYC).", "r²SCAN+rVV10 force constants in VASP, 4 runs (98 to 103 atoms): 861 to 1,534 s each on 16 vCPUs (AMD EPYC).", "r²SCAN+rVV10 elastic constants in VASP, 6 runs (98 to 103 atoms): 1,092 to 2,067 s each on 16 vCPUs (AMD EPYC, Intel Xeon).", "HSE06 levels in VASP, 4 runs (98 to 103 atoms): 309 to 585 s each on 16 vCPUs (AMD EPYC).", "r²SCAN optical spectrum in VASP, 4 runs (98 to 103 atoms): 700 to 1,945 s each on 16 vCPUs (AMD EPYC, Intel Xeon)."]}